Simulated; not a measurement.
{"formula": "SrAs2S4", "space_group": "Cc", "property": "Bader charges", "method": {"name": "r²SCAN+rVV10, with Bader's analysis of the density", "program": "our DFT code", "known_error": "In our tests on over 100 crystals, our DFT code's and VASP's mean charges of an element differed by 0.01 e in the median, and by about 0.3 e at most, in perchlorates, where our DFT code's match a calculation with all the electrons."}, "notes": ["Sites are numbered by element in the order of the structure's list, and are given only where an element's atoms differ by 0.05 e or more.", "A Bader charge is not an oxidation state: in a salt it's usually smaller, and in an alloy it also counts how the atoms share the space.", "Our own script averages the atoms' charges, and gives any maximum of the density on a bond between two like atoms of a non-metal or metalloid to those atoms.", "The remaining notes are on the crystal's structure and ground state.", "The gap in r²SCAN+rVV10 is typically 20 to 30% too narrow, by our tests."], "values": {"mean_charges_e": {"Sr": 1.58, "As": 0.89, "S": -0.84}, "charges_of_unlike_sites_e": {"S1": -0.91, "S2": -0.77, "S3": -0.94, "S4": -0.74}, "mean_basin_volumes_Å3": {"Sr": 20.2, "As": 19.8, "S": 29.6}}, "structure": {"cell": {"a": 11.285, "b": 9.164, "c": 8.833, "beta": 128.68}, "sites": [["Sr", "4a", 0, 0.1229, 0], ["As", "4a", 0.0157, 0.4831, 0.2324], ["As", "4a", 0.2811, 0.2436, 0.8323], ["S", "4a", 0.1671, 0.4025, 0.1726], ["S", "4a", 0.2795, 0.0064, 0.9167], ["S", "4a", 0.4317, 0.3527, 0.1172], ["S", "4a", 0.472, 0.2421, 0.7958]], "relaxed_in": "r²SCAN+rVV10", "starting_structure": "a calculated one from the Alexandria database"}, "ground_state": {"method": "r²SCAN+rVV10", "program": "our DFT code", "energy_above_hull_meV_per_atom": 85, "magnetic_order": "none"}, "notes_on_the_results": {"notes": ["The remaining notes are on the crystal's structure and ground state.", "Another structure of this formula, one from the Materials Project in space group P1, lies 19 meV per atom below the crystal."]}, "run_times": {"this_property": ["Our DFT code, r²SCAN+rVV10 single point with Bader charges (14 atoms, 5×5×5 k-mesh): 30 s on 16 vCPUs (Intel Xeon)."]}}